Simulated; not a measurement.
{"material": "amorphous SiO₂/largely crystalline HfO₂ with an oxide layer of 50% Ho and 50% W", "family": "dipole layers between amorphous silica and largely crystalline hafnia", "design": {"dopant": "W", "codopant": "Ho", "share": 50}, "added_cations_1e14_per_cm2": {"Ho": 3.63, "W": 3.63}, "method": "Learned potentials made this structure. NEP89 quenched the two films, and PET-MAD relaxed them, and then, with every mass set to 25 u, melted the middle of the stack at 5000 K, held it at 3200 K for 4.5 ps, cooled it to 1400 K in 9 ps and then to 100 K, and relaxed it. r²SCAN in our DFT code at 500 eV (PAW, Γ point, dipole correction) then relaxed it for up to 12 steps, towards 0.12 eV/Å. Atoms tagged 0 stayed where the potentials put them, and those tagged 2 moved as one body. The undoped stacks' and crystalline oxides' values were calculated beforehand in our DFT code, with the same PAW files. A threshold shift is the vacuum step of a blank, which is the same stack with a layer of HfO₂, less this stack's. The learned potential is poor for open 4f shells, so it melted Y in place of Ho, and only the DFT relaxation tells the two apart. There Ho is trivalent, with its 4f electrons held in the core, so their levels are left out of the gap.", "check_against_measurements": "This method missed its check: for six elements, differences between mean shifts were 0.32 V off, where 0.25 was allowed and predicting no change gives 0.44. That supports a large change's direction, and not its size. The other quantities are unchecked. No measured shift was compared for Ho. No measured shift was compared for W.", "limits": "There is no silicon channel, gate metal or fixed charge, and the layer was put at the interface by hand. The potentials have no explicit long-range electrostatics. PET-MAD's energies favour large dipoles more than r²SCAN's do, so it probably exaggerates differences between layers. The slab's free faces can set its gap. The melt's height is fixed by an assumed volume for each oxide, which the added thickness mostly repeats.", "note": "This is one small glass. Its step scatters from glass to glass by 0.6 to 1.2 V, depending on the layer, so only the mean of many is a prediction. A state's shares are as our DFT code divides it among the atoms, and another division would give other shares.", "caution": "Some of these results are doubtful; see the notes after them.", "zero_of_the_shifts": "The blank only adds HfO₂ to HfO₂, which should shift nothing, yet its vacuum step lies 0.26 ± 0.05 V from that of the stack with no layer, for an unknown cause. So the zero of these shifts is unsure by about that much, and those from the blank were mostly more negative than the measured ones. This layer's mean shift is negative from the blank and positive from the stack with no layer, so the calculation doesn't show which way it moves a threshold.", "threshold_shift_of_all_cells_V": {"mean": -0.226, "standard_error": 0.082, "cells": 126, "mean_from_the_stack_with_no_layer": 0.037}, "r2SCAN": {"vacuum_step_hafnia_less_silica_eV": -1.837, "slab_gap_eV": 3.448, "highest_filled_state_shares": {"Si": 0.03, "O": 0.95, "Hf": 0.0, "W": 0.0, "Ho": 0.02}, "lowest_empty_state_shares": {"Si": 0.01, "O": 0.38, "Hf": 0.04, "W": 0.56, "Ho": 0.01}, "threshold_shift_V": 0.004, "largest_force_left_eV_per_angstrom": 0.063, "dopants": {"Ho": {"effective_coordination_number": 5.35, "oxygen_bond_angstrom": 2.243, "share_of_its_oxygens_on_Si": 0.48, "share_of_its_oxygens_on_Hf": 0.24}, "W": {"effective_coordination_number": 4.33, "oxygen_bond_angstrom": 1.822, "share_of_its_oxygens_on_Si": 0.32, "share_of_its_oxygens_on_Hf": 0.32}}, "Si_O_Si_bridges": 42, "oxygens_on_one_Si": 12, "O_O_bonds": 0}, "structure_from_the_learned_potentials": {"cell_angstrom": [10.5, 10.5, 30.0], "elements": "Si O O O O Si O Si O O O O O O O O Si O O O O Si Si O Si Si Si Si O O O O O O O O O Si O O O Si Si O O O Si O Si Si Si Si O O Si O O O O O O O Si Si O O Si Si O Si O O Hf O O O Hf O O Hf O Hf Hf Hf O O O Hf Hf Hf O O O O O O O O O O O Hf O Hf Hf O O O Hf Hf O Hf O Hf O O O O O Hf Hf O O O O O Hf O O O O Hf Hf O Hf O O O O O O O Hf Hf O W Ho W Ho Ho W O O O O O O O O O O O W O Ho O O O O O", "tags": "11111001100110100000000001110111011111111100100110011011011010110000000121211111112121121212121212212222112111111121222221222111221221112222122211111111111111111111111111", "positions_angstrom": [[2.664, 9.724, 10.962], [6.272, 1.406, 14.836], [8.953, 8.411, 12.785], [2.748, 8.091, 10.884], [4.024, 10.403, 10.394], [8.188, 0.898, 6.788], [1.486, 5.811, 5.14], [3.281, 9.881, 13.985], [0.311, 7.52, 11.215], [5.612, 6.841, 7.136], [10.018, 4.666, 8.399], [9.46, 3.446, 11.371], [2.12, 5.764, 12.076], [2.063, 1.444, 7.76], [8.848, 9.012, 10.268], [3.98, 1.221, 5.811], [5.26, 0.381, 6.382], [0.76, 6.857, 7.455], [5.217, 0.581, 7.982], [10.128, 4.132, 5.892], [8.543, 2.496, 7.115], [6.962, 6.324, 7.935], [1.515, 7.2, 6.049], [6.756, 0.891, 5.976], [4.861, 9.972, 9.09], [1.727, 6.837, 10.931], [0.182, 2.38, 10.983], [1.161, 4.291, 14.567], [9.312, 0.175, 5.814], [2.496, 10.123, 12.552], [8.279, 2.229, 13.434], [8.147, 4.841, 13.496], [3.102, 7.544, 6.262], [6.11, 7.071, 11.761], [7.317, 0.047, 12.611], [8.477, 6.419, 10.961], [6.285, 9.453, 9.698], [2.531, 4.19, 12.101], [1.533, 10.284, 9.952], [0.084, 1.815, 9.429], [6.486, 5.714, 9.343], [6.844, 1.408, 13.26], [1.259, 4.335, 5.853], [4.125, 8.691, 8.397], [1.674, 5.876, 9.633], [7.865, 5.227, 7.069], [2.407, 1.551, 6.129], [6.652, 4.469, 11.477], [6.894, 5.979, 10.901], [0.943, 5.465, 8.276], [9.067, 4.085, 7.148], [7.75, 9.157, 9.086], [5.747, 2.189, 12.389], [0.387, 9.993, 7.679], [9.238, 7.809, 11.31], [2.475, 3.846, 13.718], [1.448, 0.438, 5.433], [0.057, 1.167, 12.004], [3.205, 0.675, 15.025], [7.754, 7.709, 8.367], [1.585, 3.234, 11.206], [8.077, 10.421, 8.134], [9.033, 3.605, 12.931], [5.518, 3.799, 12.381], [0.643, 8.482, 5.496], [5.111, 9.277, 6.057], [0.287, 9.986, 6.056], [4.492, 8.036, 6.94], [2.027, 2.975, 5.396], [0.948, 0.635, 8.68], [1.867, 4.512, 7.356], [1.074, 5.957, 14.639], [8.383, 9.642, 23.322], [8.68, 7.832, 19.258], [4.502, 9.635, 24.808], [0.669, 2.524, 20.55], [9.888, 0.946, 20.757], [5.863, 2.63, 20.999], [8.754, 4.311, 19.093], [2.158, 6.144, 19.392], [0.862, 1.758, 17.892], [4.824, 7.839, 20.751], [0.548, 0.88, 24.419], [2.277, 9.444, 19.4], [7.268, 0.893, 23.039], [8.671, 6.062, 21.16], [10.463, 8.066, 16.142], [5.8, 0.888, 24.432], [7.364, 6.129, 19.611], [3.14, 6.126, 23.328], [3.501, 7.837, 19.208], [1.694, 9.628, 24.846], [6.229, 7.8, 19.208], [4.503, 6.129, 24.81], [5.959, 6.116, 21.073], [1.695, 6.125, 24.847], [8.988, 1.768, 16.558], [6.948, 6.141, 24.86], [1.698, 2.626, 24.846], [0.683, 6.07, 20.863], [4.553, 4.385, 22.845], [0.551, 7.878, 24.423], [4.549, 0.883, 22.847], [0.55, 4.378, 24.422], [2.309, 2.746, 19.209], [0.64, 9.869, 20.536], [4.506, 2.637, 24.801], [5.891, 9.572, 21.018], [7.186, 2.562, 19.481], [10.07, 7.898, 20.653], [3.471, 4.434, 19.129], [4.683, 0.85, 20.76], [7.255, 9.972, 17.467], [10.071, 4.348, 20.669], [9.796, 0.892, 22.835], [3.362, 2.706, 21.1], [9.8, 7.886, 22.839], [4.553, 7.877, 22.85], [9.753, 9.641, 24.793], [5.799, 4.388, 24.434], [8.386, 6.141, 23.328], [0.923, 4.434, 18.915], [7.271, 7.889, 23.042], [6.948, 2.639, 24.854], [6.945, 9.639, 24.852], [8.659, 9.628, 21.174], [4.778, 4.396, 20.725], [8.608, 2.703, 21.174], [2.022, 0.878, 23.031], [9.754, 6.136, 24.801], [8.127, 10.176, 15.031], [8.384, 2.642, 23.324], [3.139, 9.629, 23.329], [0.98, 7.842, 19.177], [7.322, 9.581, 19.531], [3.385, 6.112, 21.132], [9.797, 4.39, 22.839], [2.026, 7.876, 23.038], [7.27, 4.394, 23.044], [2.022, 4.377, 23.033], [6.483, 2.179, 17.238], [9.756, 2.638, 24.795], [5.801, 7.885, 24.437], [3.138, 2.629, 23.324], [2.079, 9.883, 17.294], [7.533, 0.805, 16.326], [4.883, 2.887, 15.885], [7.132, 5.26, 15.086], [6.626, 8.523, 13.236], [9.974, 3.625, 17.299], [1.463, 7.385, 15.72], [3.172, 2.256, 17.097], [5.643, 4.222, 13.97], [8.616, 0.961, 19.254], [4.078, 4.051, 11.708], [4.76, 9.379, 13.808], [6.091, 0.819, 19.348], [5.908, 4.786, 16.323], [2.388, 8.64, 14.726], [3.153, 0.838, 19.365], [10.392, 3.717, 13.785], [2.18, 6.623, 17.146], [1.843, 0.966, 16.489], [1.2, 3.742, 16.041], [9.605, 10.472, 13.41], [6.245, 4.416, 19.233], [0.592, 0.711, 15.26], [6.915, 6.984, 14.907], [8.572, 4.962, 16.124], [3.375, 9.548, 21.178]]}, "structure_after_r2SCAN": {"cell_angstrom": [10.5, 10.5, 30.0], "elements": "Si O O O O Si O Si O O O O O O O O Si O O O O Si Si O Si Si Si Si O O O O O O O O O Si O O O Si Si O O O Si O Si Si Si Si O O Si O O O O O O O Si Si O O Si Si O Si O O Hf O O O Hf O O Hf O Hf Hf Hf O O O Hf Hf Hf O O O O O O O O O O O Hf O Hf Hf O O O Hf Hf O Hf O Hf O O O O O Hf Hf O O O O O Hf O O O O Hf Hf O Hf O O O O O O O Hf Hf O W Ho W Ho Ho W O O O O O O O O O O O W O Ho O O O O O", "tags": "11111001100110100000000001110111011111111100100110011011011010110000000121211111112121121212121212212222112111111121222221222111221221112222122211111111111111111111111111", "positions_angstrom": [[2.62, 9.661, 10.939], [5.861, 1.122, 14.606], [8.761, 8.214, 12.788], [2.626, 8.029, 10.876], [4.0, 10.331, 10.405], [8.188, 0.898, 6.788], [1.486, 5.811, 5.14], [3.06, 9.583, 13.955], [0.182, 7.325, 11.266], [5.612, 6.841, 7.136], [10.018, 4.666, 8.399], [9.087, 3.209, 11.288], [2.073, 5.668, 12.094], [2.063, 1.444, 7.76], [8.812, 8.908, 10.301], [3.98, 1.221, 5.811], [5.26, 0.381, 6.382], [0.76, 6.857, 7.455], [5.217, 0.581, 7.982], [10.128, 4.132, 5.892], [8.543, 2.496, 7.115], [6.962, 6.324, 7.935], [1.515, 7.2, 6.049], [6.756, 0.891, 5.976], [4.861, 9.972, 9.09], [1.644, 6.75, 10.964], [-0.097, 2.244, 10.946], [0.749, 4.11, 14.523], [9.312, 0.175, 5.814], [2.408, 10.032, 12.52], [7.981, 1.937, 13.357], [7.733, 4.536, 13.41], [3.102, 7.544, 6.262], [5.926, 6.942, 11.735], [7.049, -0.224, 12.471], [8.306, 6.268, 10.972], [6.282, 9.449, 9.687], [2.253, 4.053, 12.12], [1.523, 10.293, 9.945], [-0.025, 1.75, 9.374], [6.409, 5.68, 9.287], [6.542, 1.143, 13.074], [1.259, 4.335, 5.853], [4.125, 8.691, 8.397], [1.66, 5.825, 9.646], [7.865, 5.227, 7.069], [2.407, 1.551, 6.129], [6.296, 4.348, 11.334], [6.709, 5.863, 10.869], [0.943, 5.465, 8.276], [9.067, 4.085, 7.148], [7.751, 9.152, 9.093], [5.581, 1.951, 12.087], [0.387, 9.993, 7.679], [9.106, 7.642, 11.316], [2.128, 3.686, 13.738], [1.448, 0.438, 5.433], [-0.214, 0.988, 11.917], [2.914, 0.346, 15.034], [7.754, 7.709, 8.367], [1.209, 3.202, 11.242], [8.077, 10.421, 8.134], [8.681, 3.352, 12.852], [5.228, 3.532, 12.183], [0.643, 8.482, 5.496], [5.111, 9.277, 6.057], [0.287, 9.986, 6.056], [4.492, 8.036, 6.94], [2.027, 2.975, 5.396], [0.948, 0.635, 8.68], [1.867, 4.512, 7.356], [0.626, 5.769, 14.441], [7.583, 9.182, 23.12], [7.924, 7.37, 19.042], [3.703, 9.175, 24.606], [-0.113, 2.057, 20.317], [9.108, 0.493, 20.564], [5.09, 2.168, 20.772], [8.038, 3.813, 18.873], [1.402, 5.725, 19.214], [0.291, 1.352, 17.644], [4.059, 7.4, 20.559], [-0.251, 0.42, 24.217], [1.511, 9.01, 19.208], [6.468, 0.433, 22.836], [7.882, 5.594, 20.947], [9.974, 7.895, 15.829], [5.0, 0.428, 24.23], [6.594, 5.684, 19.393], [2.34, 5.666, 23.126], [2.74, 7.416, 19.037], [0.894, 9.168, 24.644], [5.461, 7.359, 19.006], [3.703, 5.67, 24.607], [5.192, 5.674, 20.861], [0.895, 5.665, 24.644], [8.436, 1.336, 16.433], [6.148, 5.682, 24.658], [0.898, 2.167, 24.643], [-0.103, 5.638, 20.669], [3.753, 3.925, 22.642], [-0.249, 7.418, 24.221], [3.749, 0.423, 22.645], [-0.25, 3.918, 24.22], [1.598, 2.342, 19.047], [-0.14, 9.43, 20.329], [3.706, 2.177, 24.599], [5.121, 9.135, 20.812], [6.444, 2.109, 19.255], [9.291, 7.458, 20.444], [2.742, 4.03, 18.957], [3.931, 0.396, 20.553], [6.575, 9.536, 17.232], [9.302, 3.896, 20.47], [8.996, 0.432, 22.633], [2.587, 2.268, 20.914], [9.0, 7.427, 22.637], [3.753, 7.418, 22.648], [8.953, 9.182, 24.591], [5.0, 3.928, 24.232], [7.586, 5.681, 23.126], [0.202, 4.001, 18.772], [6.471, 7.43, 22.84], [6.149, 2.179, 24.652], [6.146, 9.179, 24.649], [7.868, 9.171, 20.962], [4.037, 3.953, 20.535], [7.828, 2.24, 20.976], [1.222, 0.418, 22.829], [8.954, 5.676, 24.599], [7.673, 9.804, 14.872], [7.584, 2.182, 23.121], [2.339, 9.169, 23.127], [0.218, 7.41, 18.99], [6.548, 9.136, 19.3], [2.609, 5.676, 20.95], [8.998, 3.93, 22.636], [1.226, 7.417, 22.836], [6.47, 3.935, 22.841], [1.222, 3.918, 22.83], [5.886, 1.756, 17.046], [8.956, 2.178, 24.593], [5.002, 7.425, 24.234], [2.338, 2.17, 23.122], [1.504, 9.424, 17.088], [6.981, 0.392, 16.145], [4.349, 2.491, 15.685], [6.609, 4.902, 14.957], [6.438, 8.289, 13.281], [9.382, 3.217, 17.113], [0.995, 7.189, 15.541], [2.622, 1.934, 16.966], [5.272, 3.848, 13.798], [7.864, 0.5, 19.042], [3.735, 3.698, 11.632], [4.547, 9.088, 13.846], [5.323, 0.362, 19.117], [5.325, 4.414, 16.135], [2.078, 8.359, 14.565], [2.404, 0.402, 19.169], [10.043, 3.471, 13.688], [1.548, 6.335, 16.984], [1.405, 0.575, 16.354], [0.669, 3.631, 16.014], [9.266, 10.307, 13.295], [5.506, 3.96, 19.039], [0.241, 0.473, 15.032], [6.458, 6.639, 14.844], [8.003, 4.535, 16.024], [2.592, 9.106, 20.986]]}, "notes_on_the_results": {"known_limit": "Where our DFT code holds a lanthanide's 4f shell in the core, it uses pslibrary's PAW files with an added f projector. That projector was set by agreement with VASP, so a repeat in VASP isn't wholly independent. "}, "run_times": ["melt and quench of 2 cells with the learned potential PET-MAD, 64 runs (170 atoms): 2,266 to 6,085 s each on 4 vCPUs (AMD EPYC, Intel Xeon).", "r²SCAN relaxation in our DFT code, 127 runs (170 atoms): 151 to 2,371 s each on 16 vCPUs (AMD EPYC, Intel Xeon).", "HSE06 single point in our DFT code, 4 runs (170 atoms): 523 to 592 s each on 16 vCPUs (AMD EPYC)."]}